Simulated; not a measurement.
{"formula": "CrZn6", "space_group": "Fm-3m", "property": "optical response and colour of a metal", "method": {"name": "r²SCAN", "program": "dft", "known_error": "In our tests on 21 metals, its reflectance near 633 nm missed the measured one by 4 percentage points in the median, but by 19 to 28 in copper, TiN and AuAl₂, and in an earlier test by 38 in VN."}, "notes": ["The spectrum is that of independent particles, without local fields or spin–orbit coupling. The free electrons' damping isn't calculated, but taken as 0.1 eV. The transitions between bands are smeared by 0.1 eV, and their lifetimes, which would smooth peaks and dips, are left out.", "A reflectance is a flat surface's at normal incidence, and the colour is that of its mirror reflection in daylight. They and ε are means over polarisations. The film is free-standing and has that mean ε, and the sunlight is AM1.5G. The sphere is far smaller than the wavelength, and a value for a range is a mean over photon energy.", "These are the figures of the magnetic order that is given, and can change much with that order. The plasma energy and colour can be far off if the moments are false. Its magnetic order, with its orbitals, has less symmetry than the structure, and so adds to any difference between polarisations. Domains, or warmth, would average that part out.", "The lowest plasmon is taken as the first energy at which ε₁ rises through zero with an ε₂ under 2, or under 5 if that zero is sharp. The strongest peak of energy loss can lie far higher. Over 8 eV ε₁ often grazes zero, so the plasmon can be many eV wide, and another zero could have counted. Its energy hasn't been tested against measurement.", "The remaining notes are on the crystal's structure and ground state.", "r²SCAN puts the magnetic metals Cr, Fe and Co too low in energy beside many of their compounds, so one that has been made can seem unstable, most of all where that element is among its competing phases.", "r²SCAN can give a metal moments that are too large, or that the real one lacks, and can choose the wrong order."], "caution": "The crystal's structure or ground state is in some doubt; see the notes after the results.", "structure": {"cell": {"a": 7.535}, "sites": [["Cr", "4a", 0, 0, 0], ["Zn", "24d", 0, 0.25, 0.25]], "relaxed_in": "r²SCAN", "starting_structure": "a guess, made by putting other elements into another crystal's structure, and relaxing or resizing it with learned potentials"}, "values": {"unscreened_plasma_energy_of_free_electrons_eV": 4.24, "polarisation_of_plasmon_and_onset": "in the direction in which the crystal conducts best", "lowest_plasmon_eV": 12.82, "interband_onset_eV": null, "reflectance_percent": {"450 nm": 63, "550 nm": 61, "633 nm": 62, "650 nm": 61}, "permittivity_at_633_nm": {"ε1": -3.3, "ε2": 31}, "interband_ε2": {"0.5 eV": 48, "0.75 eV": 32, "1 eV": 36, "1.25 eV": 43, "1.5 eV": 42, "2 eV": 31, "3 eV": 17, "5 eV": 7.2}, "plasmonic_quality_−ε1/ε2_at_633_nm": 0.11, "colour_CIELAB": {"L*": 83, "a*": 1, "b*": 0, "C*": 1}, "sunlight_absorbed_by_an_opaque_piece_percent": 36, "daylight_through_a_10_nm_film_percent": 16, "width_of_hyperbolic_range_eV": null, "absorption_of_a_small_sphere_in_water_um2_per_um3": {"400 to 700 nm": 11, "700 to 1350 nm": 3.8}, "mean_interband_ε2_from_800_to_2500_nm": 38}, "ground_state": {"method": "r²SCAN", "program": "dft", "energy_above_hull_meV_per_atom": 62, "magnetic_order": "antiferromagnetic"}, "notes_on_the_results": {"notes": ["The free electrons' plasma energy is 4.24 eV (4.8 along b, 4.8 along a and 2.9 along c). The plasmon is given for light polarised in the direction in which the crystal conducts best. With the transitions between bands, the lowest plasmon lies at 12.82 eV, where that polarisation's ε₁ rises through zero and ε₂, with the free electrons' part, is 0.67.", "Up to 8 eV, the mean ε₂ of the transitions between bands has a local peak of 45 at 1.4 eV. For light polarised in the direction in which the crystal conducts best, the ε₂ of the transitions between bands is already over 1 at 0.3 eV, the lowest energy that is looked at, so no onset is given. A clear window, in which it stays under 1 just above the plasmon, is looked for only where the plasmon lies under 5 eV.", "At 633 nm, depending on the polarisation, the reflectance runs from 59 to 68%, a contrast of 9 points.", "The absorption of a small sphere of it in water has no strong, clear peak between 0.5 and 5 eV, but rises to 67 μm² per μm³ by 5 eV. The sphere's plasmon needs ε₁ near −3.5 and a small ε₂.", "From 0.42 eV to 1.47 eV, ε₁ is negative for one polarisation and positive for another. But to count as hyperbolic it has to be larger in size than ε₂ in both, and no such range is 0.05 eV wide. Within that stretch it comes nearest at 0.64 eV, where ε is −39 + 50i along a and 23 + 30i along c.", "The order of its spins splits polarisations that the structure makes alike, so its contrast between polarisations and any hyperbolic range may owe something to that order, and aren't given as values.", "The remaining notes are on the crystal's structure and ground state.", "In its magnetic order, a distortion strains the crystal by up to 0.3%, which is averaged out in the structure that is given."]}, "run_times": {"this_property": ["r²SCAN single point with independent-particle optics (14 atoms, 400 k-points, 100-point k-mesh for the optics, 163 bands, k·p interpolation between the k-points, spin-polarised): 47 s on 16 vCPUs (AMD EPYC)."]}}